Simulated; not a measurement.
{"formula": "La3AgO6", "space_group": "P2/m", "property": "orbital make-up of the electronic states", "method": {"name": "r²SCAN, with Löwdin's projections of the states", "program": "our DFT code", "known_error": "In our tests on 61 crystals, our DFT code and VASP agreed within 0.05 eV on a centre and 1 point on a share nine times in ten, but another choice of orbitals often changes a share by 10 to 60% of itself, and typically moves a centre by 0.1 eV, or by 0.3 for an early metal's d and 0.7 for a metal's p."}, "notes": ["Our DFT code projects the states on free atoms' orbitals, made orthogonal by Löwdin's method, and our own script averages over energy, so counts and shares are approximate.", "A shell's centre is the mean energy of the middle 80% of its filled states, over all its element's atoms, and its marks are the means around their 10% and 90% points. Its count includes its share of the bonds, so a formally empty shell has one too.", "What a shell has below the lowest energy that is counted, as in the 2s bands of N, O and F, is left out, so its count can be short.", "Energies are from the valence-band top, and states are counted down to −12 eV. A shell may have gaps between its marks, so its centre is a mean and needn't be a level. Weight in a distant band can pull a mark far out, and the centre too.", "The shares of the highest filled and the lowest empty state are means over any states that are degenerate with them. Those within 0.3 eV can differ, since a flatter band nearby can outweigh that state.", "The rest of the states lies in shells that aren't named, such as most elements' outer s, or in no orbital, as between the atoms. Most metals' empty p shells aren't projected on, so their neighbours' counts and shares take in part of that weight.", "The d shell of La is wide enough to take in part of the neighbours' states, so its weight in the filled states can be too high.", "The f shell of La is empty in the free atom, so its count is mixed in from other states, and its weight in the filled states depends much on the projection.", "The remaining notes are on the crystal's structure and ground state.", "In our tests on oxides and fluorides of Cu or Ag that is beyond divalent, the gap in r²SCAN was typically 45 to 65% narrower than HSE06's, which may itself be too wide."], "values": {"filled_shells": {"Ag 4d": {"electrons_per_atom": 9.0, "centre_eV": -4.21, "lower_mark_eV": -5.4, "upper_mark_eV": -1.3}, "La 5d": {"electrons_per_atom": 1.2, "centre_eV": -1.98, "lower_mark_eV": -3.5, "upper_mark_eV": -0.8}, "La 4f": {"electrons_per_atom": 0.2, "centre_eV": -1.06, "lower_mark_eV": -2.5, "upper_mark_eV": -0.3}, "O 2p": {"electrons_per_atom": 4.8, "centre_eV": -1.48, "lower_mark_eV": -3.6, "upper_mark_eV": -0.4}}, "shares_within_0.3_eV_of_the_valence_band_top_percent": {"O 2p": 85, "Ag 4d": 7, "La 4f": 2, "La 5d": 2, "the rest": 4}, "shares_within_0.3_eV_of_the_conduction_band_bottom_percent": {"O 2p": 50, "Ag 4d": 32, "La 5d": 8, "La 4f": 2, "the rest": 8}, "shares_of_the_highest_filled_state_percent": {"O 2p": 88, "Ag 4d": 5, "La 4f": 2, "La 5d": 1, "the rest": 4}, "shares_of_the_lowest_empty_state_percent": {"O 2p": 48, "Ag 4d": 31, "La 5d": 8, "La 4f": 2, "the rest": 11}}, "structure": {"cell": {"a": 3.979, "b": 5.754, "c": 6.978, "beta": 104.16}, "sites": [["Ag", "1a", 0, 0, 0], ["La", "1c", 0, 0, 0.5], ["La", "2n", 0.3854, 0.5, 0.2258], ["O", "2l", 0.5, 0.2538, 0.5], ["O", "4o", 0.1375, 0.2487, 0.8332]], "relaxed_in": "r²SCAN", "starting_structure": "a calculated one, made by putting other elements into a structure from the Materials Project or the Crystallography Open Database and relaxing it with the learned potential PET-OMat"}, "ground_state": {"method": "r²SCAN", "program": "our DFT code", "energy_above_hull_meV_per_atom": 0, "magnetic_order": "none"}, "notes_on_the_results": {"notes": ["The remaining notes are on the crystal's structure and ground state.", "The crystal's relaxation began in space group P-1 with 10 atoms in the primitive cell, and ended within 0.03 Å of the higher symmetry of space group P2/m."]}, "run_times": {"this_property": ["Our DFT code, r²SCAN single point with density of states (10 atoms, 140 k-points, 1,120-point k-mesh for the density of states): 32 s on 16 vCPUs (AMD EPYC)."]}}